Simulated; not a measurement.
{"formula": "NaPbB5O9", "space_group": "P2_1/c", "property": "point defect", "of": {"defect": "B vacancy", "site": ["B", "4e", 0.4105, 0.562, 0.1314]}, "method": {"name": "r²SCAN supercell at one k-point, searched from several starting structures in PBEsol, corrected for its size, and set against HSE06's band edges", "program": "VASP 6.6.1, with our DFT code for the band edges and the permittivity, and pydefect 0.10.1 for the correction"}, "notes": ["At a charge of −1 or above, the vacancy's holes can bond the anions around it in many ways. So further starting structures brought those anions together, or moved one towards the empty site. The most promising new structures, if any, were also relaxed in r²SCAN, and count where it finds them clearly lower. A still lower one isn't ruled out.", "The remaining notes are on the crystal's structure and ground state.", "The gap in r²SCAN is typically 20 to 30% too narrow, by our tests.", "With spin–orbit coupling a gap in r²SCAN is usually too narrow, so it needn't be nearer the real one than the gap without."], "caution": "Some of these results are doubtful; see the notes after them.", "structure": {"cell": {"a": 6.525, "b": 13.067, "c": 8.594, "beta": 104.74}, "sites": [["Na", "4e", 0.0351, 0.0886, 0.3704], ["Pb", "4e", 0.4107, 0.7112, 0.4442], ["B", "4e", 0.0449, 0.1516, 0.8535], ["B", "4e", 0.0806, 0.2455, 0.1178], ["B", "4e", 0.2934, 0.5516, 0.7538], ["B", "4e", 0.3349, 0.1129, 0.7257], ["B", "4e", 0.4105, 0.562, 0.1314], ["O", "4e", 0.0044, 0.6733, 0.4933], ["O", "4e", 0.0107, 0.7436, 0.7556], ["O", "4e", 0.0828, 0.5636, 0.7211], ["O", "4e", 0.2463, 0.1934, 0.6024], ["O", "4e", 0.267, 0.1287, 0.8706], ["O", "4e", 0.2722, 0.0139, 0.6492], ["O", "4e", 0.3334, 0.6526, 0.0731], ["O", "4e", 0.3715, 0.0426, 0.3181], ["O", "4e", 0.4309, 0.6264, 0.7312]], "relaxed_in": "r²SCAN", "starting_structure": "a measured one from the Crystallography Open Database"}, "values": {"host_band_gap_eV": 5.95, "stable_charges": [2, 1, 0, -1, -3], "transition_levels": [{"charges": "+2/+1", "above_valence_band_eV": 0.46, "below_conduction_band_eV": 5.48}, {"charges": "+1/0", "above_valence_band_eV": 1.96, "below_conduction_band_eV": 3.99}, {"charges": "0/-1", "above_valence_band_eV": 2.21, "below_conduction_band_eV": 3.74}, {"charges": "-1/-3", "above_valence_band_eV": 3.05, "below_conduction_band_eV": 2.89}], "formation_energy_with_fermi_level_at_valence_band_top_eV": {"+2": 1.43, "+1": 1.89, "0": 3.85, "-1": 6.05, "-2": 9.37, "-3": 12.16}, "formation_energy_with_fermi_level_in_mid_gap_eV": 3.08, "growth_for_these_energies": {"favours_the_defect": "most", "chemical_potentials_from_elements_at_0_K_eV": {"B": -5.06}, "in_equilibrium_with": ["O₂ gas at 1000 K and 1 bar", "solid Pb₂B₂O₅ from the Materials Project", "solid Na₂B₄O₇ from the Materials Project"]}, "opposite_growth": {"chemical_potentials_from_elements_at_0_K_eV": {"B": -1.8}, "in_equilibrium_with": ["elemental Pb", "solid PbB₄O₇ from the Materials Project", "solid Na₂B₈O₁₃ from the Materials Project"], "adds_to_formation_energy_eV": 3.25}, "unpaired_electrons": {"+2": 1, "+1": 0, "0": 1, "-1": 0, "-3": 0}, "capture_of_a_carrier": {"charge_before": -2, "captures": "electron", "zero_phonon_line_eV": 3.16, "relaxation_energy_eV": 1.28, "mean_phonon_energy_meV": 61, "huang_rhys_factor": null, "classical_barrier_to_nonradiative_capture_eV": 0.68, "emission_peak_if_radiative_eV": 1.87, "emission_width_at_300_K_eV": 0.73}}, "ground_state": {"method": "r²SCAN", "program": "our DFT code", "energy_above_hull_meV_per_atom": 0, "magnetic_order": "none"}, "notes_on_the_results": {"notes": ["Charges from +3 to −3 were calculated, in a supercell of 128 atoms whose images lie 9.4 Å apart. There, at one mean-value k-point, away from Γ, VASP relaxed 46 defect structures with PBEsol, and then, with r²SCAN, the best at each charge that the defect held. A relaxation stops, often at its first step in the second functional, once it is predicted to gain under 4 meV more in the first or 8 meV in the second, and that gain is counted. One that runs out of steps may have up to 50 meV left. The size correction (after Kumagai and Oba) uses a static permittivity of 6.2 to 10.6 by axis. Of three sites it is on the one that is lowest at a charge of −3, by 0.27 and 0.62 eV in PBEsol. Its other charges were started only there, and on another site its levels may differ. Of the five sites that B has, only three were calculated.", "Aligned by the mean electrostatic potential, HSE06's valence-band top lies 0.61 eV below r²SCAN's, and its conduction-band bottom 0.26 eV above r²SCAN's, whose gap is 5.08 eV with the supercell's settings. These values leave out spin–orbit coupling, which narrows the ground state's gap by 0.43 eV. Unless it is said below, a deep level stays put while those edges move, so its depth changes by that edge's shift.", "The level (−1/−3) takes more than one electron at once (negative U), and there the charge −2 lies 0.26 eV higher.", "At a charge of −3, one Pb atom nearby moves 1.7 Å towards the site, and then has 3 O at 2.15 to 2.32 Å. At a charge of −1, one Pb atom nearby moves 1.6 Å towards the site, and then has 4 O at 2.27 to 2.70 Å, and two O have formed a bond of 1.49 Å. At a charge of 0, with one unpaired electron and 85% of the atoms' spin on two O, one O atom nearby moves 1.6 Å, into the empty site, and then has 1 O at 1.34 Å. At a charge of +1, one O atom nearby moves 1.5 Å, into the empty site, and then has 2 O at 1.43 to 1.48 Å. At a charge of +2, with one unpaired electron and 90% of the atoms' spin on two O, one O atom nearby moves 1.1 Å, into the empty site, and then has 1 O at 1.27 Å, while one other O atom moves 0.7 Å towards the site.", "At a charge of −2 the defect can capture an electron from the conduction-band bottom, which frees 3.16 eV. The atoms then move, by 7.0 amu^½ Å in mass-weighted distance, and give 1.28 eV to phonons, so the emission peaks at 1.87 eV. Of that relaxation, 0.35 eV is the correction for the cell's size, mostly for the ions' polarisation beyond it. The motion and its forces are only those within the cell. By the forces that set off that motion, the phonons' mean energy is 61 meV, and so the Huang–Rhys factor is 21. That makes the band 0.66 eV wide at half its height in the cold, and 0.73 eV at 300 K. The two states' parabolas cross 0.68 eV up, which is the classical barrier to capture without light. Any error in HSE06's gap passes into these energies. This capture is at the level (−2/−3), 2.79 eV above the valence-band top and 3.16 eV below the conduction-band bottom. That isn't among the levels above, since the state at a charge of −2 misses being stable by 0.26 eV where it comes nearest. In that state, with one unpaired electron and 80% of the atoms' spin on one O, one Pb atom nearby moves 1.4 Å towards the site, and then has 3 O at 2.25 to 2.38 Å. Stiff modes rule the phonons' mean energy, and far softer ones the atoms' motion, so that Huang–Rhys factor can't be trusted. The electron is taken from its band's edge, though by this method it first traps itself in this crystal, by 0.92 eV, which would lower the zero-phonon line by as much. In our tests in GaN, this method's emission peaks were 0.15 to 0.9 eV too low.", "With the Fermi level at the valence-band top, the formation energy is 2.71 eV at a charge of +3. By these runs that charge is never stable, and in a larger cell the defect may not keep it.", "O₂ is taken as no richer than at 1000 K and 1 bar, and all else is at 0 K. With the Fermi level less than 1.89 eV below the conduction-band bottom its energy is below zero, so it would form until it had pushed the Fermi level back.", "The size correction reaches 1.6 eV, so the energy at a charge of −3 is less sure. The level (+2/+1) lies inside r²SCAN's own valence band, and would leave the gap if it moved with that edge to HSE06's. By this method, the last hole at a charge of +2 is bound hardly more deeply, if at all, than one that traps itself in the perfect crystal, which gains 1.08 eV with its self-interaction avoided. So it may belong or pass to the host, and that charge may not be stable. Only the nearest neighbours are listed, so longer bonds may be left out. In such a compound of Pb, HSE06's gap may be too wide as well as too narrow, and the levels' depths err with it. The edges' error also passes into the formation energies of charged states, and of those with a shallow or localised carrier.", "The remaining notes are on the crystal's structure and ground state.", "The ground state's band edges weren't searched for again with spin–orbit coupling, so its gap with that may be too wide."], "on_the_method": {"known_error": "This sort of defect wasn't checked systematically, but donors' levels deeper than 0.1 eV were 0.4 eV from measured ones on average, and anion vacancies' 0.6 eV; formation energies were 0.5 eV off for Schottky and Frenkel pairs, nearly all in halides, and a like calculation of neutral oxygen vacancies was 0.8 eV off."}}, "run_times": {"this_property": ["Our DFT code, r²SCAN single point (64 atoms, 20 k-points): 11 s on 16 vCPUs (AMD EPYC).", "Our DFT code, HSE06 single point with band energies (64 atoms, 8 k-points, bands at 1 k-point): 4.0 min on 32 vCPUs (AMD EPYC).", "Our DFT code, r²SCAN single point with band energies (64 atoms, 45 k-points, bands at 4 k-points): 17 s on 16 vCPUs (AMD EPYC).", "Our DFT code, r²SCAN DFPT Γ-point phonons, permittivity and Born charges with their ground state (64 atoms, 20 k-points, further k-points of its own for the field's response): 5.8 min on 16 vCPUs (AMD EPYC).", "pydefect, finite-size charge corrections, 52 runs: 2 to 4 s each on 4 vCPUs, summing to 2.8 min.", "Its runs, timed or not, include those on the perfect crystal, and any on an element, but not those behind its hull of competing phases."]}}